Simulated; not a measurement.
{"formula": "MgZnSe2", "space_group": "R3m", "property": "point defect", "of": {"defect": "Zn on Mg's site"}, "method": {"name": "r²SCAN+rVV10 supercell at one k-point, searched from several starting structures in PBEsol, corrected for its size, and set against HSE06's band edges", "program": "VASP 6.6.1, with our DFT code for the band edges and the permittivity, and pydefect 0.10.1 for the correction"}, "notes": ["Charges from +2 to −2 were calculated, in a supercell of 48 atoms whose images lie 10.8 Å apart. There, at one mean-value k-point, away from Γ, VASP relaxed 16 defect structures with PBEsol, and then, with r²SCAN+rVV10, the best at each charge that the defect held. A relaxation stops, often at its first step in the second functional, once it is predicted to gain under 4 meV more in the first or 8 meV in the second, and that gain is counted. One that runs out of steps may have up to 50 meV left. The size correction (after Kumagai and Oba) uses a static permittivity of 7.7 to 8.2 by axis.", "An electron that might trap itself beside it wasn't sought. Only the nearest neighbours are listed, so longer bonds may be left out. HSE06 often makes so wide a gap too narrow, by a few tenths of an eV or, in the widest, by over 2 eV, so levels may lie further from one edge or both than is given, and one just inside the true gap may be missed. The edges' error also passes into the formation energies of charged states, and of those with a shallow or localised carrier.", "The remaining notes are on the crystal's structure and ground state.", "The gap in r²SCAN+rVV10 is typically 20 to 30% too narrow, by our tests."], "caution": "Some of these results are doubtful; see the notes after them.", "structure": {"cell": {"a": 4.084, "c": 20.106}, "sites": [["Mg", "3a", 0, 0, 0], ["Zn", "3a", 0, 0, 0.5001], ["Se", "3a", 0, 0, 0.1279], ["Se", "3a", 0, 0, 0.6216]], "relaxed_in": "r²SCAN+rVV10", "starting_structure": "a calculated one from the Alexandria database"}, "values": {"host_band_gap_eV": 2.77, "stable_charges": [0], "transition_levels": [], "formation_energy_with_fermi_level_at_valence_band_top_eV": {"0": -0.06}, "formation_energy_with_fermi_level_in_mid_gap_eV": -0.06, "growth_for_these_energies": {"favours_the_defect": "most", "chemical_potentials_from_elements_at_0_K_eV": {"Zn": 0.0, "Mg": -1.29}, "in_equilibrium_with": ["the phases into which the crystal would decompose, in its place", "solid MgSe from the Materials Project", "solid ZnSe from the Materials Project"]}}, "ground_state": {"method": "r²SCAN+rVV10", "program": "our DFT code", "energy_above_hull_meV_per_atom": 32, "magnetic_order": "none"}, "notes_on_the_results": {"notes": ["Aligned by the mean electrostatic potential, HSE06's valence-band top lies 0.33 eV below r²SCAN+rVV10's, and its conduction-band bottom 0.21 eV above r²SCAN+rVV10's, whose gap is 2.22 eV with the supercell's settings. Unless it is said below, a deep level stays put while those edges move, so its depth changes by that edge's shift.", "The defect is neutral at every Fermi level, with no level in the gap.", "At a charge of 0, it has 4 Se at 2.43 to 2.47 Å, where Mg had 4 Se at 2.53 to 2.57 Å.", "These energies put the crystal 32 meV per atom above its competing phases of other formulas, so it is taken as level with them, which narrows the chemical potentials' range or fixes them.", "With the Fermi level at the valence-band top, the formation energy is 1.10 eV at a charge of +2. By these runs that charge is never stable, and in a larger cell the defect may not keep it.", "When neutral it costs about nothing, so it mixes freely with the host.", "The remaining notes are on the crystal's structure and ground state.", "Another structure of this formula, one from Alexandria in space group Pna2_1, lies 8 meV per atom below the crystal."], "on_the_method": {"known_error": "This sort of defect wasn't checked systematically, but donors' levels deeper than 0.1 eV were 0.4 eV from measured ones on average, and anion vacancies' 0.6 eV; formation energies were 0.5 eV off for Schottky and Frenkel pairs, nearly all in halides, and a like calculation of neutral oxygen vacancies was 0.8 eV off."}}, "run_times": {"this_property": ["Our DFT code, r²SCAN single point, 2 runs (4 atoms): 5 s (108 k-points) and 8 s (500 k-points) on 4 vCPUs (AMD EPYC).", "Our DFT code, r²SCAN single point with band energies, 2 runs (4 atoms, 108 k-points): 4 s (bands at 3 k-points) and 6 s (bands at 68 k-points) on 4 vCPUs (AMD EPYC).", "Our DFT code, HSE06 single point (4 atoms, 108 k-points): 12 s on 16 vCPUs (AMD EPYC).", "Our DFT code, r²SCAN single point with band energies (4 atoms, 196 k-points, bands at 4 k-points): 4 s on 4 vCPUs (AMD EPYC).", "Our DFT code, r²SCAN DFPT Γ-point phonons, permittivity and Born charges with their ground state (4 atoms, 196 k-points, further k-points of its own for the field's response): 30 s on 4 vCPUs (AMD EPYC).", "pydefect, finite-size charge corrections, 16 runs: 2 to 3 s each on 4 vCPUs, summing to 42 s.", "Its runs, timed or not, include those on the perfect crystal, and any on an element, but not those behind its hull of competing phases."]}}